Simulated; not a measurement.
{"step": "Ru(C6H6)(chd)* + O* → Ru(cyclo[CH2CHCHCHCHCH])(C6H6)* + OH*", "abbreviations": {"chd": "1,3-cyclohexadiene, C6H8", "C6H6": "benzene, C6H6"}, "face": "Ru(10-15)", "about": "Part of a network of reactions for the thermal atomic layer deposition of Ru on itself. The slab was cut from the crystal at rev-vdW-DF2's lattice (a = 2.711, c = 4.276 Å), and is 7.2 Å thick, with its lowest 50% of atoms held. It has narrow (0001) terraces, between steps of both close-packed sorts. In rev-vdW-DF2's tests of this slab with Cl, CO and an adatom, a finer k-mesh than the energies' moved an energy of adsorption by up to 0.01 eV (0.6%), a wider cell (where the site was the same) by 0.01 eV (0.6%), and more held layers by 0.13 eV (7.0%), where the percentages are of those energies' mean size.", "method": "Plane-wave PAW DFT in our DFT code. rev-vdW-DF2 made the structures and vibrations, from starts that learned potentials proposed, and r²SCAN+rVV10, optB88-vdW and RPBE are single points on those structures. optB88-vdW is close kin to rev-vdW-DF2, so their agreement shows little, and RPBE has no dispersion, so it binds large fragments too weakly. A star marks what is adsorbed. Each fragment is alone in its cell on a clean face, where a film that grows is crowded and rough. Energies are electronic, with no zero-point energy unless they say so. The slab is Ru100, with its lowest 50 atoms held, in a cell of 1.69 nm² by 25 Å, with a dipole correction. Its k-mesh is 2×2 shifted for structures and 2×2 shifted for energies, which are extrapolated from a Gaussian smearing of 0.2 eV. Each energy had a search for lower electronic states. rev-vdW-DF2's also tested for a magnet, and the other methods have spin only where it found one. Wavenumbers are with the slab held still, so by the reduced mass the stretch of a bond to one of its atoms is too low, by up to about half where that atom is much the lighter. Reactants and products are each at their lowest found, and apart, from runs that aren't among those timed here. For a metal complex that any cycle doses, a whole silane, H2, O2, O3 and N2O, that is only among the forms in which it lands from the gas. Atoms count as bonded within 1.22 times the sum of their covalent radii plus 0.1 Å, and hollows of different stacking aren't told apart.", "search": "The learned potential PET-MAD began 18 scans and 40 guesses with the bonds half made, and refined the lowest, which it also tried at 24 other places. Another learned potential climbed from 32 copies of the lowest tops. DFT tried 3 of the lowest paths, and a lower one may exist. Moves between sites and conformers are taken to be faster than the step. One calculator jumped between all these structures, which is the likely cause of any warning on its trajectory's energy.", "known_errors": ["Against 15 barriers of small molecules on Ru, Rh, Ir and NiAl, derived from measurements (three are those of functionals that match molecular beams, one of them RPBE), the mean absolute error was 0.41 eV (46% of the mean size) in rev-vdW-DF2, 0.50 (55%) in r²SCAN+rVV10, 0.35 (39%) in optB88-vdW and 0.16 (18%) in RPBE. On average rev-vdW-DF2 put the 7 from the gas 0.56 eV (77%) too low, the 5 splittings on the surface 0.29 eV (31%) too low and the 3 recombinations 0.28 eV (22%) too high. In rev-vdW-DF2, 29 differences between them of over 0.2 eV (0.87 on average) were 58% off, and 86% had the right sign. So rev-vdW-DF2 missed our pass mark (0.2 eV and 25%, with differences under 50% off and 85% right in sign). RPBE met it. Trends between faces are barely tested. No measured case had a halogen, a precursor or a large ligand, or was on Mo or a silicide.", "In all 26 whole reactions that were checked against tabulated enthalpies (of metal halides, carbonyls and RuO₄), all four methods put the way from the gaseous precursor to the film too far uphill, by a mean 1.6 to 1.9 eV a molecule (47% to 57% of the mean size). Their spread doesn't show this error, and how it's shared among the steps is unknown.", "A random 162 steps were searched again on PET-MAD alone, about three times as hard and from another seed. In rev-vdW-DF2 its top was over 0.1 eV lower (about 14% of a typical barrier) in 24, and that much higher in 11. Only 10 of the lower ones were converged saddles that lead to the products, and those were at most 0.5 eV lower.", "As a test of the program alone, VASP made r²SCAN+rVV10 single points on the same structures for 1099 steps of smaller fragments without spin. Its barriers differed from our DFT code's by a mean 0.004 eV (0.6% of their mean size), and by at most 0.03."], "outcome": "The top is a saddle that was converged on DFT's forces, with a negative curvature along its mode. DFT relaxations from its two sides gave the structures before and after it. Those could stop at 0.05 eV/Å, so either may be a shelf and no true minimum.", "top_above_the_reactants_eV": {"rev-vdW-DF2": 2.03, "r²SCAN+rVV10": 2.29, "optB88-vdW": 1.85, "RPBE": 1.65, "range": "0.64 eV, 33% of their mean size (0.44 eV without RPBE)"}, "reaction_energy_eV": {"rev-vdW-DF2": -1.68, "r²SCAN+rVV10": -1.71, "optB88-vdW": -1.76, "RPBE": -1.72, "range": "0.08 eV, 5% of their mean size (0.08 eV without RPBE)", "signs": "agree"}, "rates": {"about": "By transition-state theory, at kT/h over the highest in free energy of the top and the two sides, with no tunnelling, diffusion or count of equivalent paths. Where two fragments meet, a constant is per site, and is to be multiplied by both coverages. The adsorbate's atoms vibrate harmonically on a rigid slab, with imaginary modes and those under 50 cm⁻¹ raised to that, which understates the entropy of what is loosely bound.", "°C": [200, 300, 400], "forward": {"rev-vdW-DF2_zero_point_change_to_the_top_eV": -0.09, "rev-vdW-DF2_prefactor_over_the_top_at_300_°C_per_s": "7.3e+12", "log10_rate_constant_per_s": {"rev-vdW-DF2": [-7.8, -4.2, -1.6], "r²SCAN+rVV10": [-10.6, -6.5, -3.5], "optB88-vdW": [-5.9, -2.6, -0.2], "RPBE": [-3.8, -0.8, 1.3], "range": [6.8, 5.7, 4.8], "range_without_RPBE": [4.7, 3.9, 3.3]}}, "backward": {"rev-vdW-DF2_zero_point_change_to_the_top_eV": -0.13, "rev-vdW-DF2_prefactor_over_the_top_at_300_°C_per_s": "6.8e+12", "log10_rate_constant_per_s": {"rev-vdW-DF2": [-25.3, -18.6, -13.9], "r²SCAN+rVV10": [-28.4, -21.2, -16.1], "optB88-vdW": [-24.2, -17.7, -13.2], "RPBE": [-21.6, -15.6, -11.3], "range": [6.8, 5.6, 4.8], "range_without_RPBE": [4.2, 3.5, 2.9]}}}, "in_rev-vdW-DF2": {"apart": {"Ru(C6H6)(chd)*": "Ru to 5 Ru; C to 2 Ru (×2); H to 1 Ru; C to 1 Ru (×4)", "O*": "O to 2 Ru", "Ru(cyclo[CH2CHCHCHCHCH])(C6H6)*": "Ru to 5 Ru; C to 1 Ru (×10)", "OH*": "O to 2 Ru"}, "along_the_path": {"before": {"eV_against_the_top_on_the_structures_mesh": -1.15, "parting_C8–H9_Å": 1.1, "forming_H9–O28_Å": 2.21, "bonded": "Ru to 3 Ru; C to 1 Ru (×4); C to 2 Ru; O to 2 Ru"}, "top": {"eV_against_the_top_on_the_structures_mesh": 0.0, "parting_C8–H9_Å": 1.5, "forming_H9–O28_Å": 1.13, "bonded": "Ru to 3 Ru; C to 1 Ru (×4); C to 2 Ru; O to 2 Ru"}, "after": {"eV_against_the_top_on_the_structures_mesh": -0.36, "parting_C8–H9_Å": 2.17, "forming_H9–O28_Å": 0.99, "bonded": "Ru to 4 Ru; C to 1 Ru (×5); O to 2 Ru"}}, "at_the_top": {"bonds_to_the_slab_Å": {"Ru1–Ru(s)": [2.57, 2.62, 3.0], "C16–Ru(s)": [2.2], "C18–Ru(s)": [2.16], "C20–Ru(s)": [2.23], "C24–Ru(s)": [2.51], "C26–Ru(s)": [2.31, 2.53], "O28–Ru(s)": [1.98, 2.04]}, "own_bonds_Å": {"Ru1–C2": 2.19, "Ru1–C4": 2.17, "C2–C4": 1.42, "Ru1–C6": 2.38, "C4–C6": 1.43, "C6–C8": 1.43, "C8–C11": 1.48, "C11–H12": 1.16, "Ru1–C14": 2.27, "C2–C14": 1.43, "C11–C14": 1.51, "C16–C18": 1.42, "C18–C20": 1.45, "Ru1–C22": 2.2, "C20–C22": 1.5, "Ru1–C24": 2.26, "C22–C24": 1.43, "C16–C26": 1.46, "C24–C26": 1.48}, "bader_charge_e": -0.91, "bader_charges_e": {"Ru1": 0.4, "C2": -0.09, "C4": -0.09, "C6": -0.07, "C8": -0.13, "C11": 0.04, "C14": -0.14, "C16": -0.1, "C18": -0.12, "C20": -0.1, "C22": -0.08, "C24": -0.15, "C26": -0.15, "O28": -0.96}, "work_function_eV": {"clean": 4.87, "with_it": 4.15}, "d_band_centre_of_the_bonded_atoms_when_clean_eV": -1.4, "largest_move_of_a_slab_atom_Å": 0.14, "wavenumbers_cm-1": "1066i 54 67 75 96 107 136 151 162 181 207 254 281 288 305 345 358 359 405 417 428 480 521 538 549 565 594 600 601 767 779 785 800 805 820 825 847 857 876 892 894 897 932 938 965 965 977 990 1001 1046 1054 1056 1090 1095 1110 1113 1118 1250 1256 1262 1282 1288 1297 1313 1343 1357 1375 1386 1399 1429 1447 2238 2869 2909 2986 2991 3021 3028 3039 3041 3050 3070 3075 3087", "structure_Å": "Ru1 0.00 0.00 1.76; C2 1.82 0.60 2.81; H3 2.10 1.66 2.84; C4 0.90 0.04 3.74; H5 0.45 0.64 4.53; C6 0.61 -1.36 3.62; H7 -0.19 -1.75 4.26; C8 1.54 -2.30 3.06; H9 0.71 -3.19 2.20; H10 1.79 -3.18 3.67; C11 2.54 -1.74 2.14; H12 2.57 -2.35 1.15; H13 3.59 -1.87 2.48; C14 2.25 -0.30 1.79; H15 2.88 0.13 1.00; C16 -4.19 1.44 1.84; H17 -5.28 1.38 1.80; C18 -3.52 2.65 2.19; H19 -4.07 3.56 2.49; C20 -2.08 2.58 2.09; H21 -1.52 3.51 2.20; C22 -1.46 1.36 2.70; H23 -1.06 1.56 3.70; C24 -2.14 0.13 2.46; H25 -2.15 -0.68 3.21; C26 -3.38 0.24 1.66; H27 -3.97 -0.67 1.49; O28 0.08 -3.78 1.46; Ru(s) 0.68 -0.35 -0.74; Ru(s) -1.86 -0.24 0.00; Ru(s) -0.56 -2.43 0.09; Ru(s) -3.07 2.22 0.12; Ru(s) 0.82 -4.97 0.07"}}, "notes": ["Whatever has over nine atoms other than H is in a wider cell than the rest. Each energy is taken against its own cell's clean slab."], "doubts": ["Some of these results are doubtful; see the notes after them."], "notes_on_the_results": {"doubts": ["Ru(C6H6)(chd)* has a ring that lies on the slab, and holds its Ru by only one carbon, so it's well on the way to splitting.", "Ru(cyclo[CH2CHCHCHCHCH])(C6H6)* has a ring that lies on the slab, and holds its Ru by only one carbon, so it's well on the way to splitting."]}, "run_times": ["a search for a fragment's poses with the learned potential PET-MAD (127 atoms): 1,795 s on 16 vCPUs (AMD EPYC).", "a search for a step's saddles with the learned potential PET-MAD (128 atoms): 3,641 s on 16 vCPUs (Intel Xeon).", "rev-vdW-DF2 search for a saddle and its ends in our DFT code, with the learned potential PET-MAD choosing the steps (128 atoms): 2,492 s on 16 vCPUs (AMD EPYC).", "rev-vdW-DF2 relaxation of a slab in our DFT code (100 atoms): 60 s on 16 vCPUs (AMD EPYC).", "rev-vdW-DF2 single point on a slab in our DFT code, with a search for lower electronic states, 3 runs (100 to 128 atoms): 44 to 722 s each on 16 vCPUs (AMD EPYC).", "r²SCAN+rVV10 single point on a slab in our DFT code, with a search for lower electronic states, 2 runs (100 to 128 atoms): 226 to 300 s each on 16 vCPUs (AMD EPYC).", "optB88-vdW single point on a slab in our DFT code, with a search for lower electronic states, 2 runs (100 to 128 atoms): 54 to 167 s each on 16 vCPUs (AMD EPYC, Intel Xeon).", "RPBE single point on a slab in our DFT code, with a search for lower electronic states, 2 runs (100 to 128 atoms): 59 to 177 s each on 16 vCPUs (Intel Xeon).", "searches for saddles and their ends with a learned potential, and not DFT (128 atoms): 25 s on one shared H100.", "rev-vdW-DF2 force constants of an adsorbate by finite differences in our DFT code, 5 runs (128 atoms): 1,277 to 3,379 s each on 16 vCPUs (AMD EPYC, Intel Xeon)."]}